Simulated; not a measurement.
{"formula": "CoNi4Rh4", "space_group": "I4/mmm", "property": "magnetocrystalline anisotropy and orbital moments", "method": {"name": "r²SCAN with spin–orbit coupling, in the projected form, by second variation, summed by tetrahedra, without the spins' canting", "program": "dft", "known_error": "On 20 ferromagnetic metals in our tests, given their measured structures and orders, it had the measured easy direction for 16 and the anisotropy constant within a factor of two for 10, but another order can reverse its sign. r²SCAN has no unique form for spins that can tilt. On 60 random magnets with small cells, in the DFT code but with smearing, older PAW data and coarser k-meshes, the spin–orbit part in its multicollinear form, which we trust less, differed from the projected form's by a median of 21%, and had the other sign for 6."}, "notes": ["The anisotropy is for 0 K, and includes the dipolar energy. We haven't tested the orbital moments against measurements.", "The remaining notes are on the crystal's structure and ground state.", "r²SCAN puts the magnetic metals Cr, Fe and Co too low in energy beside many of their compounds, so one that has been made can seem unstable, most of all where that element is among its competing phases.", "r²SCAN can give a metal moments that are too large, or that the real one lacks, and can choose the wrong order."], "caution": "The crystal's structure or ground state is in some doubt; see the notes after the results.", "values": {"anisotropy_constant_MJ_per_m3": -0.44, "anisotropy_energy_meV_per_magnetic_atom": -0.06, "easy_plane_at_right_angles_to": "c", "direction_is_clear_of_the_k_point_error": true, "field_that_turns_it_out_of_the_plane_T": 1.2, "spin_magnetisation_T": 0.91, "orbital_moments_μB": {"spins along c": {"Co": 0.081, "Ni": 0.06, "Rh": 0.057}, "spins along a": {"Co": 0.076, "Ni": 0.056, "Rh": 0.053}}}, "structure": {"cell": {"a": 7.723, "c": 3.692}, "sites": [["Co", "2a", 0, 0, 0], ["Ni", "8h", 0.3368, 0.3368, 0], ["Rh", "8i", 0.3246, 0, 0]], "relaxed_in": "r²SCAN", "starting_structure": "a calculated one from the Alexandria database"}, "ground_state": {"method": "r²SCAN", "program": "dft", "energy_above_hull_meV_per_atom": 22, "magnetic_order": "ferromagnetic"}, "notes_on_the_results": {"notes": ["Spin–orbit coupling is added to the collinear state by second variation. In r²SCAN the spin moments within atomic spheres are Co 2.23, Ni 0.90, Rh 0.82 μB. The magnetic atoms are taken to be those of Co and Ni.", "The spins lie in the plane at right angles to c. Along c they cost 0.060 meV per magnetic atom more, so K = −0.44 MJ/m³, to within about 0.06 from the k-points and how they are summed.", "In meV per magnetic atom, the energy along a less that along c is made of −0.056 from spin–orbit coupling in second variation with smearing, −0.005 from removing the smearing and +0.001 from the dipolar fields between the atoms (without a sample's shape). Half the change in each element's spin–orbit energy is Co +0.068, Ni −0.074, Rh −0.057. That splits what two elements cause together equally between them, and would add up to the first part if second order were exact.", "Orbital moments are means over a site's atoms, projected on orthogonalised (Löwdin) atomic orbitals, in second variation, and positive where parallel to the atom's spin.", "As a magnet it has no easy axis, and so no magnetic hardness.", "The dipolar part is summed over the spin density of the run without spin–orbit coupling. It leaves out each atom's field on itself, taking an atom to be all the points that lie nearest to it.", "In its projected form, r²SCAN sees the spin density only along the direction that is being tested, so a tilt of the spins away from that direction has no exchange field. Symmetry lets the spins cant when they lie along some of these directions. The projected form leaves out the energy of that canting, which can exceed the whole anisotropy, and reverse its sign.", "The finest k-mesh has 9,720 points. The directions' energies are summed on it by tetrahedra, which have no smearing but converge more slowly with the k-mesh. The density, the spin and orbital moments and the elements' shares have a Gaussian smearing of 0.1 eV. The PAW data and the cutoff, of 561 eV, are the defaults of the DFT code.", "The remaining notes are on the crystal's structure and ground state.", "The ground state leaves out spin–orbit coupling, which is strong on Rh, and can change or remove the moments, and with them the order and any gap."]}, "run_times": {"this_property": ["r²SCAN single point (9 atoms, 360 k-points, spin-polarised): 61 s on 4 vCPUs (Intel Xeon).", "NumPy and SciPy, dipolar sum over the spin density: 12 s on 4 vCPUs (Intel Xeon).", "r²SCAN single point with force-theorem magnetic anisotropy, continued from the converged state, 2 runs (9 atoms, 360 k-points, spin-polarised): 10 min (2,880-point k-mesh for the non-self-consistent bands) and 21 min (9,720-point k-mesh for the non-self-consistent bands) on 4 vCPUs (Intel Xeon).", "Together these used 2.2 vCPU-hours."]}}